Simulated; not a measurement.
{"material": "amorphous Si₆₉Zr₂₄B₇ oxynitride with 50% N", "nominal_atomic_percent": {"B": 2.72, "N": 30.56, "O": 30.56, "Si": 26.83, "Zr": 9.33}, "how_its_cells_were_made": "The learned potential PET-MAD-S 1.6 cooled 6 melts of about 100 atoms (starting temperature 3800 to 4400 K) at 110 to 120 K/ps, with its pressure corrected to DFT's, to 45% of their starting temperature, and then to 300 K in a few ps. VASP, in r²SCAN+rVV10 without spin, then relaxed each glass's atoms and volume at 0 K. Springs kept the hot anions from pairing. So fast a quench leaves more disorder than a real glass has, and the composition may really crystallise or unmix.", "caution": "Some of these results are doubtful; see the notes after them.", "cell": "Number 5 of 6. One cell's values scatter about the glass's.", "atoms_in_the_cell": {"B": 3, "N": 31, "O": 32, "Si": 27, "Zr": 10}, "structure": {"method": "A learned potential's quench, last relaxed in r²SCAN+rVV10 by our DFT code.", "cubic_cell_side_angstrom": 10.907, "positions_angstrom": {"B": [[9.41, 0.03, 2.12], [8.09, 2.94, 9.92], [2.66, 1.28, 8.11]], "N": [[9.66, 8.39, 7.44], [7.39, 10.3, 9.64], [7.38, 3.27, 2.39], [2.75, 0.79, 6.72], [7.98, 7.23, 3.39], [9.35, 0.36, 7.76], [5.06, 5.03, 2.34], [2.95, 2.92, 4.67], [1.4, 5.2, 0.71], [1.46, 10.01, 0.58], [8.97, 3.51, 4.42], [1.63, 0.75, 9.08], [2.74, 7.54, 2.02], [2.1, 5.36, 3.54], [7.03, 1.39, 4.59], [5.98, 0.5, 0.97], [6.83, 9.81, 3.4], [4.27, 7.35, 8.2], [8.81, 1.83, 9.8], [5.51, 7.56, 2.14], [2.52, 9.36, 4.8], [0.97, 3.38, 8.42], [10.4, 4.51, 2.19], [1.65, 8.55, 7.54], [4.56, 2.22, 2.39], [3.52, 2.31, 8.54], [4.28, 9.43, 6.99], [7.31, 3.98, 9.86], [9.06, 0.76, 3.32], [5.07, 6.49, 10.69], [8.46, 9.73, 5.5]], "O": [[5.64, 7.53, 5.4], [8.7, 0.26, 0.99], [7.43, 5.71, 1.07], [3.99, 9.8, 2.08], [5.47, 5.02, 8.26], [0.45, 7.54, 5.66], [2.44, 7.45, 10.4], [6.68, 1.51, 8.22], [4.32, 0.52, 4.9], [7.84, 6.72, 9.59], [3.43, 9.66, 9.63], [0.24, 6.05, 7.98], [3.78, 5.54, 5.35], [9.62, 5.13, 10.53], [5.05, 2.43, 6.45], [1.93, 3.1, 2.13], [5.76, 3.67, 4.42], [10.35, 9.91, 2.09], [9.81, 3.95, 7.06], [0.19, 10.19, 5.9], [6.86, 8.19, 7.44], [1.29, 4.62, 6.04], [3.18, 5.01, 9.4], [8.53, 5.76, 5.58], [0.29, 2.94, 10.81], [7.39, 8.93, 0.98], [2.39, 0.73, 3.06], [9.92, 9.13, 10.26], [7.33, 3.5, 6.54], [3.32, 1.01, 0.22], [0.24, 7.65, 1.1], [4.89, 2.97, 10.67]], "Si": [[7.02, 8.32, 2.5], [7.98, 0.71, 8.74], [3.22, 8.69, 8.21], [8.69, 4.18, 5.93], [0.22, 7.51, 7.33], [10.86, 9.19, 0.62], [2.51, 4.61, 4.99], [2.91, 2.26, 3.07], [1.24, 4.59, 2.36], [9.66, 9.99, 6.67], [2.38, 10.8, 10.33], [7.92, 10.78, 4.33], [5.31, 8.03, 6.96], [4.78, 1.66, 0.68], [10.74, 4.39, 0.49], [1.67, 6.9, 0.8], [8.01, 5.39, 10.42], [1.26, 8.96, 5.84], [3.66, 1.87, 5.79], [6.37, 2.67, 5.52], [7.33, 10.5, 0.4], [8.22, 2.27, 3.53], [4.49, 5.95, 9.15], [3.45, 10.35, 5.87], [5.74, 3.55, 2.78], [5.79, 6.09, 1.24], [0.42, 4.53, 7.38]], "Zr": [[10.73, 1.79, 8.91], [8.34, 8.53, 9.07], [8.59, 5.1, 3.05], [5.46, 3.07, 8.61], [2.39, 3.35, 9.97], [4.07, 8.24, 0.51], [2.07, 9.71, 2.65], [7.79, 7.68, 5.45], [5.28, 0.11, 2.97], [4.01, 6.5, 3.55]]}}, "density": {"method": "The volume that VASP's r²SCAN+rVV10 gave after the learned potential's quench.", "known_error": "It was 4% from the measured density (root mean square) in 45 oxide glasses and dense films.", "g_per_cm3": 3.39}, "thermal_conductivity": {"method": "Calculated by the harmonic theory of Allen and Feldman, in r²SCAN+rVV10 without spin, by our plane-wave PAW DFT code. That relaxed the cell's atoms again at its volume, to 0.003 eV/Å, and found its force constants by perturbation theory, at 500 eV and Γ. They were interpolated to 4×4×4 wavevectors, with the long-ranged forces of the Born charges. A mode's diffusivity sums its couplings to the others by the heat flux, and we gave that sum's delta function a Gaussian's standard deviation of 1.5 meV, which is four spacings of the lower half of the modes. The modes have Bose–Einstein statistics, and the structure is frozen at every temperature. Anharmonicity, the long free paths of sound waves, any electrons' heat and a film's interfaces are left out.", "known_error": "It usually reads low, and it failed its check on films. For about 55 bulk oxide glasses at room temperature, it gave a median 0.8 of the measured value, and 0.65 to 1.1 for eight in ten. About a quarter of those were measured as diffusivities, which we multiplied by our own heat capacities. For 19 oxide and nitride films the median was 0.8 too, but that range was 0.5 to 1.6, and it predicted the changes between one laboratory's films no better than assuming none. In–Zn and In–Ga–Zn oxides read 0.45 to 0.75, and no oxide of Hf or Zr could be checked. Other temperatures are nearly unchecked, and the cold values can be much lower still, as Si₃N₄'s was at 100 K.", "at_300_k_w_per_m_k": 0.859, "along_x_y_and_z_at_300_k_w_per_m_k": [0.883, 0.925, 0.768], "by_temperature_w_per_m_k": {"100 K": 0.405, "150 K": 0.572, "200 K": 0.695, "250 K": 0.788, "300 K": 0.859, "400 K": 0.957, "500 K": 1.02, "600 K": 1.06}}, "dielectric_response": {"method": "Perturbation theory in r²SCAN+rVV10 by our DFT code, on a shifted 2×2×2 mesh, with the ions' part from the harmonic modes at Γ. One soft mode can dominate that part in a cell.", "known_error": "These weren't themselves checked against measurements. In 356 oxide cells both constants were a median 2% above those of a method in VASP, whose static constant erred by about 25% against measured oxides. That one was 1.6 to 1.8 times too high for five of nine films with much La or Zr, and only 0.4 to 0.6 of the four highest measured constants, those of Nb₂O₅, SrTa₂O₆, LaLuO₃ and a bismuth borate.", "electronic_dielectric_constant": 3.76, "static_dielectric_constant": 10.3, "mean_born_charges_e": {"B": 2.09, "N": -2.44, "O": -2.04, "Si": 3.31, "Zr": 4.56}}, "notes_on_the_results": {"caution": ["In this cell, as last relaxed in r²SCAN+rVV10 by our DFT code, boron has only two neighbours within 2 Å at 1 of 3 sites. The learned potential's fast quench often leaves such atoms, which a real glass needn't have. In r²SCAN+rVV10, cells with them typically have a harmonic mode at 1,800 to 2,100 cm⁻¹, which cells without them lack."]}, "run_times": ["r²SCAN+rVV10 relaxation, perturbation theory with a field and Allen–Feldman sums in our DFT code (103 atoms): 403 s on 16 vCPUs (AMD EPYC)."]}